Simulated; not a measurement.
{"formula": "Li3Sr2HgSb4", "space_group": "P-4m2", "property": "plasma frequency and Fermi velocity", "method": {"name": "r²SCAN+rVV10", "program": "The DFT code and BoltzTraP2 26.3.1", "known_error": "In our tests on 28 metals, its plasma frequencies missed the measured ones by 13% in the median and were mostly too high, most of all in the magnets Fe and FeSn, at 1.7 and 2.6 times the measured."}, "notes": ["BoltzTraP2 interpolated the bands from 1350 irreducible k-points. The sums over the Fermi surface are at 300 K, without spin–orbit coupling. The plasma frequency is Drude's, unscreened. All electrons are taken to have one mean free path λ, which isn't calculated. Correlations that make electrons heavier are left out."], "structure": {"cell": {"a": 4.67, "c": 11.551}, "sites": [["Li", "1a", 0, 0, 0], ["Li", "2g", 0, 0.5, 0.3744], ["Sr", "2g", 0, 0.5, 0.7401], ["Hg", "1b", 0.5, 0.5, 0], ["Sb", "1c", 0.5, 0.5, 0.5], ["Sb", "1d", 0, 0, 0.5], ["Sb", "2g", 0, 0.5, 0.1475]], "relaxed_in": "r²SCAN+rVV10", "starting_structure": "a calculated one from the Alexandria database"}, "values": {"plasma_frequency_eV": 4.5, "rms_fermi_velocity_1e5_m_per_s": 15.7, "resistivity_times_mean_free_path_1e-16_ohm_m2": 38.1, "lowest_plasma_frequency_eV": 0.24, "highest_plasma_frequency_eV": 5.51, "resistivity_times_mean_free_path_along_best_axis_1e-16_ohm_m2": 25.4, "resistivity_times_mean_free_path_along_worst_axis_1e-16_ohm_m2": null}, "ground_state": {"method": "r²SCAN+rVV10", "program": "dft", "energy_above_hull_meV_per_atom": 0, "magnetic_order": "none"}, "notes_on_the_results": {"notes": ["The plasma frequency is 5.51 eV in the ab plane and 0.24 along c, with a root mean square of 4.50. On their own k-mesh, these sums have 0.079 states per eV and atom at the Fermi level.", "The resistivity times λ is 25.4 × 10⁻¹⁶ Ω m² in the ab plane and 12000 along c, with a harmonic mean of 38.1. A product of over 999 isn't given as a value, since it is only rough, and the k-mesh's noise can make it far too low."]}, "run_times": {"this_property": ["r²SCAN+rVV10 single point with band energies, 9 runs (10 atoms, 196 k-points): from 13 s (bands at 320 k-points) to 33 s (bands at 544 k-points) on 16 vCPUs, summing to 3.5 min.", "BoltzTraP2, band interpolation and Boltzmann transport, 5 runs (10 atoms, 4 bands): from 8 s (92 irreducible k-points) to 15 s (1,350 irreducible k-points) on 4 vCPUs (Intel Xeon), summing to 48 s.", "Together these used 59 vCPU-minutes."]}}